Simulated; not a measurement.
{"formula": "ZrTi5Ru4", "space_group": "P4/mmm", "property": "optical response and colour of a metal", "method": {"name": "r²SCAN", "program": "dft", "known_error": "In our tests on 21 metals, its reflectance near 633 nm missed the measured one by 4 percentage points in the median, but by 19 to 28 in copper, TiN and AuAl₂, and in an earlier test by 38 in VN."}, "notes": ["The spectrum is that of independent particles, without local fields or spin–orbit coupling. The free electrons' damping isn't calculated, but taken as 0.1 eV. The transitions between bands are smeared by 0.1 eV, and their lifetimes, which would smooth peaks and dips, are left out.", "A reflectance is a flat surface's at normal incidence, and the colour is that of its mirror reflection in daylight. They and ε are means over polarisations. The film is free-standing and has that mean ε, and the sunlight is AM1.5G. The sphere is far smaller than the wavelength, and a value for a range is a mean over photon energy.", "The lowest plasmon is taken as the first energy at which ε₁ rises through zero with an ε₂ under 2, or under 5 if that zero is sharp. The strongest peak of energy loss can lie far higher. Over 8 eV ε₁ often grazes zero, so the plasmon can be many eV wide, and another zero could have counted. Its energy hasn't been tested against measurement."], "structure": {"cell": {"a": 3.078, "c": 16.305}, "sites": [["Zr", "1a", 0, 0, 0], ["Ti", "1d", 0.5, 0.5, 0.5], ["Ti", "2h", 0.5, 0.5, 0.1261], ["Ti", "2h", 0.5, 0.5, 0.3123], ["Ru", "2g", 0, 0, 0.2178], ["Ru", "2g", 0, 0, 0.4061]], "relaxed_in": "r²SCAN", "starting_structure": "a calculated one from the Alexandria database"}, "values": {"unscreened_plasma_energy_of_free_electrons_eV": 3.46, "least_unscreened_plasma_energy_over_polarisations_eV": 2.5, "polarisation_of_plasmon_and_onset": "across c", "lowest_plasmon_eV": 10.34, "interband_onset_eV": null, "reflectance_percent": {"450 nm": 61, "550 nm": 58, "633 nm": 58, "650 nm": 57}, "permittivity_at_633_nm": {"ε1": 17, "ε2": 35}, "interband_ε2": {"0.5 eV": 68, "0.75 eV": 35, "1 eV": 34, "1.25 eV": 28, "1.5 eV": 26, "2 eV": 36, "3 eV": 26, "5 eV": 13}, "colour_CIELAB": {"L*": 81, "a*": 1, "b*": -1, "C*": 2}, "sunlight_absorbed_by_an_opaque_piece_percent": 42, "daylight_through_a_10_nm_film_percent": 12, "width_of_hyperbolic_range_eV": 0.0, "absorption_of_a_small_sphere_in_water_um2_per_um3": {"400 to 700 nm": 7.8, "700 to 1350 nm": 3.7}, "mean_interband_ε2_from_800_to_2500_nm": 35}, "ground_state": {"method": "r²SCAN", "program": "dft", "energy_above_hull_meV_per_atom": 26, "magnetic_order": "none"}, "notes_on_the_results": {"notes": ["The free electrons' plasma energy is 3.46 eV (3.8 across c and 2.5 along c). The plasmon is given for light polarised across c, where the crystal conducts best. That polarisation's ε₁ first rises through zero at 0.86 eV, but with an ε₂ of 28 that is too damped to count as a plasmon. The lowest zero that is sharp, or has little loss, is the plasmon at 10.34 eV.", "Up to 8 eV, the mean ε₂ of the transitions between bands has a local peak of 35 at 2.1 eV. For light polarised across c, the ε₂ of the transitions between bands is already over 1 at 0.3 eV, the lowest energy that is looked at, so no onset is given. A clear window, in which it stays under 1 just above the plasmon, is looked for only where the plasmon lies under 5 eV.", "The absorption of a small sphere of it in water has no strong, clear peak between 0.5 and 5 eV, but rises to 35 μm² per μm³ by 5 eV. The sphere's plasmon needs ε₁ near −3.5 and a small ε₂.", "From 3.40 eV to 3.64 eV, ε₁ is negative for one polarisation and positive for another, and that is the widest of several such stretches. But to count as hyperbolic it has to be larger in size than ε₂ in both, and no such range is 0.05 eV wide. Within that stretch it comes nearest at 3.52 eV, where ε is −3.5 + 24i across c and 1.1 + 22i along c."]}, "run_times": {"this_property": ["r²SCAN single point with independent-particle optics (10 atoms, 392 k-points, 167 bands, k·p interpolation between the k-points): 2.2 min on 4 vCPUs (AMD EPYC)."]}}